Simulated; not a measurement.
{"formula": "ScMg4Zn7", "space_group": "P3m1", "property": "relaxed structure and formation energy", "method": {"name": "r²SCAN", "program": "dft", "known_error": "On alloys and other crystals with few anions or none in our tests, it missed measured formation enthalpies by 0.05 eV per atom and volumes by 1.5% on average. Its competing phases and elements may have used any of our builds. Put on one zero, their energies agreed within 0.13 meV per atom in nine of ten, but about one magnetic run in fifty ended in another state."}, "notes": ["A learned potential took the relaxation's first steps, and DFT finished it. No distortion of lower symmetry was looked for, except any that an order of spins or orbitals brings, so the crystal may be unstable against one.", "The hull is built from a list of measured and predicted phases of these elements, in the same method. Most of those were relaxed by a learned potential and then loosely by DFT, which in a few left the potential's cell as it was.", "In our tests the cohesive energies of 22 transition metals missed by 0.4 eV per atom on average, and a compound carries its elements' errors in proportion.", "The states at the Fermi level are averaged over about 0.1 eV.", "A label such as Mg1 counts that element's sites, in the structure's order.", "The formation energy is relative to hcp Sc (ferromagnetic in r²SCAN, unlike the real metal; the moments lower that metal by about 40 meV per Sc atom), hcp Mg and hcp Zn.", "Our list of phases has no other structure of this formula, so none was compared."], "structure": {"cell": {"a": 5.2, "c": 8.656}, "sites": [["Sc", "1a", 0, 0, 0], ["Mg", "1a", 0, 0, 0.3663], ["Mg", "1b", "1/3", "2/3", 0.5075], ["Mg", "1b", "1/3", "2/3", 0.8758], ["Mg", "1c", "2/3", "1/3", 0.4409], ["Zn", "1c", "2/3", "1/3", 0.9389], ["Zn", "3d", 0.4964, 0.5036, 0.1802], ["Zn", "3d", 0.8379, 0.1621, 0.6965]], "relaxed_in": "r²SCAN", "before_relaxation": {"source": "a calculated one, made by putting other elements into a structure from the Materials Project or the Crystallography Open Database and relaxing it with the learned potential PET-OMat", "space_group": "P3m1", "cell": {"a": 5.234, "c": 8.847}, "sites": [["Sc", "1a", 0, 0, 0], ["Mg", "1a", 0, 0, 0.3621], ["Mg", "1b", "1/3", "2/3", 0.5124], ["Mg", "1b", "1/3", "2/3", 0.878], ["Mg", "1c", "2/3", "1/3", 0.4423], ["Zn", "1c", "2/3", "1/3", 0.9413], ["Zn", "3d", 0.4966, 0.5034, 0.1812], ["Zn", "3d", 0.8376, 0.1624, 0.6982]]}}, "values": {"formation_energy_eV_per_atom": -0.19, "energy_above_hull_meV_per_atom": 23, "cohesive_energy_eV_per_atom": 1.95, "band_gap_eV": 0.0, "states_at_fermi_level_per_eV_per_atom": 0.36, "unenhanced_sommerfeld_coefficient_mJ_per_K2_per_mol_of_atoms": 0.86, "density_g_per_cm3": 4.91, "volume_Å3_per_atom": 16.89, "magnetic_order": "none", "dimensions_of_bonding": 3, "is_polar": true, "nearest_neighbours_Å": {"Zn–Zn": 2.53, "Mg–Zn": 2.7, "Sc–Zn": 3.01, "Mg–Mg": 3.06}, "neighbours": {"Sc": "12 Zn (3 at 3.01, 6 at 3.03 and 3 at 3.05 Å) and 4 Mg (1 at 3.17 and 3 at 3.19 Å)", "Mg1": "9 Zn (6 at 3.06 and 3 at 3.21 Å), 6 Mg (3 at 3.07 and 3 at 3.24 Å) and 1 Sc at 3.17 Å", "Mg2": "7 Mg (3 at 3.06, 1 at 3.19 and 3 at 3.24 Å) and 9 Zn (6 at 3.07 and 3 at 3.19 Å)", "Mg3": "12 Zn (3 at 3.02, 6 at 3.03 and 3 at 3.05 Å), 1 Mg at 3.19 Å and 3 Sc at 3.19 Å", "Mg4": "6 Zn (3 at 2.70 and 3 at 2.73 Å) and 6 Mg (3 at 3.06 and 3 at 3.07 Å) [icosahedron]", "Zn1": "6 Zn (3 at 2.59 and 3 at 2.60 Å), 3 Sc at 3.05 Å and 3 Mg at 3.05 Å [icosahedron]", "Zn2": "5 Zn (2 at 2.54, 1 at 2.59 and 2 at 2.66 Å), 5 Mg at 2.73 to 3.19 Å and 2 Sc at 3.03 Å [icosahedron]", "Zn3": "5 Zn (2 at 2.53, 1 at 2.60 and 2 at 2.67 Å), 6 Mg (1 at 2.70 and 5 at 3.03 to 3.21 Å) and 1 Sc at 3.01 Å [icosahedron]"}, "lowest_mixture_of_other_formulas": [{"formula": "MgZn2", "space_group": "P6_3/mmc", "share_of_atoms": 0.625, "formation_energy_eV_per_atom": -0.165, "structure_is_from": "the Materials Project"}, {"formula": "ScMgZn2", "space_group": "Fm-3m", "share_of_atoms": 0.333, "formation_energy_eV_per_atom": -0.33, "structure_is_from": "the Materials Project"}, {"formula": "Mg", "share_of_atoms": 0.042}], "energy_above_that_mixture_meV_per_atom": 23}, "notes_on_the_results": {"notes": ["No lower state came from starting with parallel or opposed spins."]}, "run_times": {"relaxation_and_ground_state": ["The learned potential PET-MAD, first guess at the structure, which DFT may not use (12 atoms): 11 s on 4 vCPUs (AMD EPYC).", "r²SCAN single point, 7 runs (12 atoms): from 11 s (192 k-points, light settings) to 29 s (450 k-points) on 4 vCPUs (AMD EPYC), summing to 2.2 min.", "r²SCAN single point, 3 runs (24 atoms, spin-polarised, light settings): from 11 s (98 k-points) to 19 s (96 k-points) on 16 vCPUs (AMD EPYC), summing to 48 s.", "r²SCAN relaxation, 2 runs (12 atoms): 9 s (240 k-points, 5 steps) and 15 s (450 k-points, 4 steps) on 16 vCPUs (AMD EPYC).", "r²SCAN single point with band energies (12 atoms, 288 k-points, bands at 173 k-points): 16 s on 16 vCPUs (AMD EPYC).", "Together these used 33 vCPU-minutes."]}}